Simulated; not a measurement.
{"formula": "CsHgAsSe3", "space_group": "P2_1/c", "property": "band gap", "method": {"name": "HSE06, without phonons or spin–orbit coupling, but for the values that name the coupling", "program": "dft", "known_error": "In our tests on 150 semiconductors to which it gave 1 to 4 eV, HSE06 missed the measured gap by 0.3 eV on average, and was up to about 1 eV too narrow in ionic ones."}, "notes": ["The change that spin–orbit coupling makes to the gap is from HSE06 made self-consistent with it.", "Coordinates of k are in the reciprocal axes of the conventional cell."], "structure": {"cell": {"a": 6.973, "b": 14.833, "c": 9.607, "beta": 129.58}, "sites": [["Cs", "4e", 0.051, 0.1893, 0.2037], ["Hg", "4e", 0.3532, 0.0398, 0.7507], ["As", "4e", 0.2413, 0.5492, 0.8503], ["Se", "4e", 0.1842, 0.0778, 0.9188], ["Se", "4e", 0.2613, 0.6147, 0.0874], ["Se", "4e", 0.4348, 0.6636, 0.8035]], "relaxed_in": "r²SCAN+rVV10", "starting_structure": "a measured one from the Crystallography Open Database"}, "values": {"band_gap_eV": 2.29, "gap_type": "indirect, but nearly direct", "valence_top_at": "Γ", "conduction_bottom_at": "zone-boundary point k = (0.5, 0, −0.5)", "least_direct_gap_eV": 2.31, "least_direct_gap_at": "Γ", "band_gap_with_spin_orbit_eV": 2.25, "least_direct_gap_with_spin_orbit_eV": 2.27}, "ground_state": {"method": "r²SCAN+rVV10", "program": "dft", "energy_above_hull_meV_per_atom": 0, "band_gap_eV": 1.77, "band_gap_with_spin_orbit_eV": 1.74, "magnetic_order": "none"}, "run_times": {"this_property": ["HSE06 single point with band energies (24 atoms, 12 k-points, bands at 8 k-points): 57 s on 32 vCPUs (AMD EPYC).", "HSE06 single point with band energies (24 atoms, 6 k-points, bands at 2 k-points): 36 s on 16 vCPUs (AMD EPYC).", "HSE06+SOC single point with band energies (24 atoms, 6 k-points, bands at 2 k-points): 3.1 min on 32 vCPUs (AMD EPYC).", "Together these used 2.3 vCPU-hours."]}}